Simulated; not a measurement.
{"formula": "V4NiAuC2", "space_group": "P-6m2", "property": "orbital make-up of the electronic states", "method": {"name": "r²SCAN, with Löwdin's projections of the states", "program": "our DFT code", "known_error": "In our tests on 61 crystals, our DFT code and VASP agreed within 0.05 eV on a centre and 1 point on a share nine times in ten, but another choice of orbitals often changes a share by 10 to 60% of itself, and typically moves a centre by 0.1 eV, or by 0.3 for an early metal's d and 0.7 for a metal's p."}, "notes": ["Our DFT code projects the states on free atoms' orbitals, made orthogonal by Löwdin's method, and our own script averages over energy, so counts and shares are approximate.", "A shell's centre is the mean energy of the middle 80% of its filled states, over all its element's atoms, and its marks are the means around their 10% and 90% points. Its count includes its share of the bonds, so a formally empty shell has one too.", "Energies are from the Fermi level, and states are counted down to −12 eV, or −17 for V 3d and C 2p. A shell may have gaps between its marks, so its centre is a mean and needn't be a level. Weight in a distant band can pull a mark far out, and the centre too.", "Densities of states are of both spins, and are converged to about 5%, except beside narrow peaks and in dips. Those at the Fermi level are averaged over about 0.1 eV, so beside a steep edge they take in its tail.", "The rest of the states lies in shells that aren't named, such as most elements' outer s, or in no orbital, as between the atoms. Most metals' empty p shells aren't projected on, so their neighbours' counts and shares take in part of that weight.", "These states are calculated without spin–orbit coupling, which would split Au 5d."], "caution": "The crystal's structure or ground state is in some doubt; see the notes after the results.", "values": {"filled_shells": {"V 3d": {"electrons_per_atom": 3.9, "centre_eV": -2.61, "lower_mark_eV": -6.5, "upper_mark_eV": -0.4}, "Ni 3d": {"electrons_per_atom": 8.8, "centre_eV": -2.02, "lower_mark_eV": -3.1, "upper_mark_eV": -0.7}, "Au 5d": {"electrons_per_atom": 9.6, "centre_eV": -5.07, "lower_mark_eV": -6.6, "upper_mark_eV": -3.0}, "C 2p": {"electrons_per_atom": 3.3, "centre_eV": -4.68, "lower_mark_eV": -6.3, "upper_mark_eV": -3.1}}, "states_at_the_fermi_level_per_eV_per_atom": 0.61, "mean_states_per_eV_per_atom_in_ranges_from_the_fermi_level": {"−1.5 to 0 eV": 0.83, "−0.3 to 0 eV": 0.72, "0 to 0.3 eV": 0.62, "0 to 1.5 eV": 0.82}, "shares_at_the_fermi_level_percent": {"V 3d": 79, "Ni 3d": 12, "Au 5d": 2, "C 2p": 1, "the rest": 5}, "states_at_the_fermi_level_per_eV_per_atom_of_its_element": {"V 3d": 0.97, "Ni 3d": 0.6, "Au 5d": 0.11, "C 2p": 0.035}}, "structure": {"cell": {"a": 2.887, "c": 12.833}, "sites": [["V", "2g", 0, 0, 0.3234], ["V", "2h", "1/3", "2/3", 0.1509], ["Ni", "1a", 0, 0, 0], ["Au", "1d", "1/3", "2/3", 0.5], ["C", "2i", "2/3", "1/3", 0.238]], "relaxed_in": "r²SCAN", "starting_structure": "a calculated one from the Open Quantum Materials Database"}, "ground_state": {"method": "r²SCAN", "program": "our DFT code", "energy_above_hull_meV_per_atom": 83, "magnetic_order": "ferromagnetic", "kind_of_order_is_decided_in_this_method": false}, "notes_on_the_results": {"notes": ["Within 1.5 eV of the Fermi level the density of states, per eV and atom and averaged over about 0.1 eV, is highest (1.39) at +1.15 eV. It stays above half of that from +0.43 to +1.38 eV. Within 1.5 eV of the Fermi level it is lowest (0.61) at the Fermi level.", "The remaining notes are on the crystal's structure and ground state.", "The magnetic order is undecided, since the lowest states are too close to rank with confidence. DFT often gives a metal weak moments that the real one lacks, so this one's may not be real."]}, "run_times": {"this_property": ["Our DFT code, r²SCAN single point with density of states (8 atoms, 588 k-points, 3,380-point k-mesh for the density of states, spin-polarised): 21 s on 16 vCPUs (AMD EPYC)."]}}